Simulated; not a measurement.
{"formula": "NiGe2", "space_group": "Cmce", "property": "surface energy and work function", "of": {"face": "(0 0 1)", "termination": "half a plane of Ge, with Ge at 0.54 Å beneath it as cut"}, "method": {"name": "r²SCAN on a slab", "program": "dft", "known_error": "In our r²SCAN tests, work functions were 0.2 eV too low on average and up to 0.7 (37 faces of 16 crystals), and five elements' mean surface energies within 21% of measurement; compounds' are untested."}, "notes": ["The slab has no spin, so any moment that Ni would take up at the face is left out.", "The surface stress is rough: in our test on one face of a metal, it went from 0.8 to 1.9 N/m with the mesh and the thickness.", "The cut leaves half of one plane on each side, and a face that ends in a whole plane can have very different values.", "The cut breaks 25.8 Ni–Ge (2.48 to 2.51 Å) and 6.4 Ge–Ge (2.80 Å) bonds per nm², for the two new faces together.", "The slab is bare and stoichiometric. A learned potential (PET-OMat) chose its cut and starting positions, from which r²SCAN relaxed it. A reconstruction may have been missed, and no other thickness was tried.", "The remaining notes are on the crystal's structure and ground state.", "A real form can lie above another if it is made at high pressure or temperature. DFT can also misrank two forms, as r²SCAN puts rutile above anatase, and hcp Co above bcc."], "structure": {"cell": {"a": 10.806, "b": 5.74, "c": 5.731}, "sites": [["Ni", "8d", 0.1156, 0, 0], ["Ge", "8e", 0.25, 0.2445, 0.25], ["Ge", "8f", 0, 0.1546, 0.3434]], "relaxed_in": "r²SCAN", "starting_structure": "a calculated one from the Materials Project", "slab": {"atoms": 48, "thickness_A": 11.5, "surface_cell": {"a": 5.74, "b": 10.81, "gamma": 90.0}}}, "values": {"surface_energy_J_per_m2": 0.94, "work_function_eV": 4.71, "tensile_surface_stress_averaged_over_directions_N_per_m": -0.3, "outer_atoms_move_out_from_slab_middle_A": {"Ge": -0.3}}, "ground_state": {"method": "r²SCAN", "program": "dft", "energy_above_hull_meV_per_atom": 89, "magnetic_order": "none"}, "notes_on_the_results": {"notes": ["Another cut of this face gives 1.0 J/m², as the mean of its two sides.", "The remaining notes are on the crystal's structure and ground state.", "Another structure of this formula, one built by analogy with a form of NiSi₂, in space group Fm-3m, lies 26 meV per atom below the crystal."]}, "run_times": {"this_property": ["The learned potential PET-OMat, first guess at the structure, which DFT may not use (12 atoms): 8 s on 4 vCPUs (Intel Xeon).", "The learned potential PET-OMat, screening and relaxations of candidate slabs, 4 runs (at most 112 atoms): from 56 s (1 face) to 4.8 min (14 faces) on 16 vCPUs (AMD EPYC), summing to 7.8 min.", "r²SCAN relaxation in a fixed cell, 6 runs (cell with vacuum): from 29 s (24 atoms, 49 k-points, 4 steps) to 2.1 min (48 atoms, 28 k-points, 6 steps) on 16 vCPUs (AMD EPYC), summing to 5.9 min.", "r²SCAN single point, 10 runs: from 18 s (12 atoms, 1,200 k-points) to 1.8 min (48 atoms, 50 k-points, cell with vacuum) on 16 vCPUs (AMD EPYC), summing to 8.0 min.", "Together these used 5.8 vCPU-hours.", "These runs were for 6 cuts of its faces together."]}}